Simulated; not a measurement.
{"material": "amorphous Mg₀.₉B₀.₁O₀.₇₆N₀.₁₉ on Ge", "family": "amorphous insulators on silicon, germanium and other cubic channels", "design": {"channel": "Ge", "host": "Mg", "guest": "B", "share": 0.1, "nitrogen": 0.2}, "what": "one periodic stack of amorphous Mg₀.₉B₀.₁O₀.₇₆N₀.₁₉ and Ge(001), with two interfaces", "formula": "Mg77B9Ge88N19O78", "method": "A stack is periodic, with two abrupt interfaces on Ge(001), and has no native oxide, interlayer, hydrogen or fixed charge. The insulator has just enough extra anions to take the electrons of the faces' cut bonds. The insulator was melted and quenched between the faces by the learned potential PET-MAD, with every mass set to 25 u, under restraints that keep the channel whole, its back bonds free of anions, the anions apart and the film unpolarised. Then r²SCAN relaxed it for up to about eight steps at one k-point, with the channel's inner planes held, and lined up the two sides by the potentials at their atoms. The insulator's edges are medians over 6 cells of the glass alone, which PET-MAD quenched and r²SCAN relaxed. They are from PBE0 with 1/ε∞ of exact exchange, in one snapshot of PET-MAD's zero-point and 300 K vibrations. The channel's edges are HSE06's at r²SCAN's lattice, with the valence edge raised as spin–orbit coupling raises r²SCAN's. The code is our DFT code, but for the channel's lattice and spin–orbit shift and the glass's ε∞, which are VASP's.", "check_against_measurements": {"summary": "This method failed its check, against internal photoemission from one group on 12 channels and photoemission from seven groups on silicon. Between channels, a change in the insulator's conduction edge over the channel's valence edge was 0.68 eV off (root mean square), where 0.5 was allowed and predicting no change gives 0.70. A change of insulator was 0.69 eV off for electrons, against 0.64, and 0.87 for holes, against 0.92. Without silica, both were about twice as far off as predicting no change. Against internal photoemission, the conduction edges of insulators other than silica lay 0.5 eV too low on silicon, on average, and 0.5 eV too high on germanium. Barriers for holes were 0.7 eV too high on average, and Al₂O₃'s and HfO₂'s on silicon 0.9 to 2.3 eV too high. Nine of the alloy channels weren't compared, SiGe among them. The channel's gap, which the barrier for electrons subtracts, is unchecked, as are the density, the permittivity and the bonds.", "properties": {}}, "caveats": ["The potential feels no long-range field, and it sets where the ions near the interface end up, and so the interface's dipole. Melting eight pairs again in r²SCAN moved their mean barriers by up to 0.7 eV, and the standard errors leave that out.", "A stack has a gap if r²SCAN gives it over 0.3 eV at its one k-point. The others are averaged in, and the mean is unsound if they are the majority.", "By our own rule, a cell is partly crystallised if its cations' strongest Bragg peak is over half a perfect crystal's. Glassy ones have 0.15 to 0.4 of it, and some lie between.", "The hybrid's gaps of these glasses can miss those of real films by about 2 eV either way. Silica's is 9.9 eV against a measured 8.9 (Afanas'ev and Stesmans, 2000)."], "this_stack": {"electron_barrier_ev": 1.761, "hole_barrier_ev": 1.879, "r2scan_gap_at_one_k_point_ev": 0.691}, "mean_of_all_stacks": {"electron_barrier_ev": null, "hole_barrier_ev": null, "percent_with_a_gap": 40.0}, "partly_crystallised": false, "strongest_bragg_peak_of_the_cations": 0.142, "mean_atom_of_the_channel_faces": {"bonds_to_insulator_anions": 2.0, "bonds_to_insulator_cations": 0.25, "bonds_along_the_face": 0.0, "share_with_under_four_bonds": 0.0}, "largest_force_left_ev_angstrom": 0.098, "quench_ps": 14.1, "structure_from_learned_potential": {"lattice_angstrom": [[11.361, 0.0, 0.0], [0.0, 11.361, 0.0], [0.0, 0.0, 33.216]], "sites_fractional": [["Ge", 0.0245, 0.9975, 0.4297], ["Ge", 0.2107, 0.225, 0.4282], ["Ge", 0.9687, 0.5023, 0.4266], ["Ge", 0.2876, 0.7594, 0.4329], ["Ge", 0.4648, 0.9822, 0.433], ["Ge", 0.7597, 0.284, 0.4314], ["Ge", 0.5325, 0.5367, 0.4345], ["Ge", 0.7196, 0.7455, 0.4174], ["Ge", 0.1149, 0.3809, 0.3882], ["Ge", 0.3626, 0.1205, 0.3866], ["Ge", 0.1357, 0.8602, 0.3864], ["Ge", 0.3845, 0.623, 0.3872], ["Ge", 0.614, 0.382, 0.3874], ["Ge", 0.8713, 0.1226, 0.3921], ["Ge", 0.605, 0.89, 0.3837], ["Ge", 0.8625, 0.6288, 0.379], ["Ge", 0.9954, 0.2486, 0.3449], ["Ge", 0.2465, 0.9956, 0.3422], ["Ge", 0.0015, 0.7493, 0.342], ["Ge", 0.2507, 0.4992, 0.3452], ["Ge", 0.4949, 0.2466, 0.3449], ["Ge", 0.749, 0.0032, 0.3445], ["Ge", 0.4973, 0.7506, 0.3416], ["Ge", 0.743, 0.4942, 0.3408], ["Ge", 0.125, 0.125, 0.2993], ["Ge", 0.375, 0.375, 0.2993], ["Ge", 0.125, 0.625, 0.2993], ["Ge", 0.375, 0.875, 0.2993], ["Ge", 0.625, 0.125, 0.2993], ["Ge", 0.875, 0.375, 0.2993], ["Ge", 0.625, 0.625, 0.2993], ["Ge", 0.875, 0.875, 0.2993], ["Ge", 0.0, 0.0, 0.2565], ["Ge", 0.25, 0.25, 0.2565], ["Ge", 0.0, 0.5, 0.2565], ["Ge", 0.25, 0.75, 0.2565], ["Ge", 0.5, 0.0, 0.2565], ["Ge", 0.75, 0.25, 0.2565], ["Ge", 0.5, 0.5, 0.2565], ["Ge", 0.75, 0.75, 0.2565], ["Ge", 0.125, 0.375, 0.2138], ["Ge", 0.375, 0.125, 0.2138], ["Ge", 0.125, 0.875, 0.2138], ["Ge", 0.375, 0.625, 0.2138], ["Ge", 0.625, 0.375, 0.2138], ["Ge", 0.875, 0.125, 0.2138], ["Ge", 0.625, 0.875, 0.2138], ["Ge", 0.875, 0.625, 0.2138], ["Ge", 0.0, 0.25, 0.171], ["Ge", 0.25, 0.0, 0.171], ["Ge", 0.0, 0.75, 0.171], ["Ge", 0.25, 0.5, 0.171], ["Ge", 0.5, 0.25, 0.171], ["Ge", 0.75, 0.0, 0.171], ["Ge", 0.5, 0.75, 0.171], ["Ge", 0.75, 0.5, 0.171], ["Ge", 0.125, 0.125, 0.1283], ["Ge", 0.375, 0.375, 0.1283], ["Ge", 0.125, 0.625, 0.1283], ["Ge", 0.375, 0.875, 0.1283], ["Ge", 0.625, 0.125, 0.1283], ["Ge", 0.875, 0.375, 0.1283], ["Ge", 0.625, 0.625, 0.1283], ["Ge", 0.875, 0.875, 0.1283], ["Ge", 0.0098, 0.9927, 0.0838], ["Ge", 0.2544, 0.2452, 0.0845], ["Ge", 0.0004, 0.4989, 0.0861], ["Ge", 0.2534, 0.7495, 0.0808], ["Ge", 0.503, 0.9967, 0.0865], ["Ge", 0.7515, 0.2518, 0.0868], ["Ge", 0.4996, 0.5023, 0.084], ["Ge", 0.7522, 0.7495, 0.0841], ["Ge", 0.1273, 0.3739, 0.045], ["Ge", 0.384, 0.1181, 0.0423], ["Ge", 0.1303, 0.8748, 0.0329], ["Ge", 0.3883, 0.6277, 0.0366], ["Ge", 0.6305, 0.3796, 0.0438], ["Ge", 0.8923, 0.1364, 0.0479], ["Ge", 0.628, 0.8778, 0.0426], ["Ge", 0.8758, 0.6197, 0.0416], ["Ge", 0.9867, 0.2738, 0.0003], ["Ge", 0.2926, 0.9824, 0.9926], ["Ge", 0.0248, 0.7018, 0.9957], ["Ge", 0.2531, 0.4902, 0.001], ["Ge", 0.5373, 0.226, 0.0034], ["Ge", 0.7545, 0.0255, 0.0098], ["Ge", 0.4988, 0.7788, 0.9923], ["Ge", 0.7651, 0.4837, 0.9977], ["Mg", 0.6864, 0.9942, 0.8628], ["O", 0.2011, 0.8568, 0.6234], ["O", 0.6644, 0.1381, 0.9868], ["O", 0.3897, 0.7241, 0.5533], ["O", 0.4951, 0.5088, 0.8836], ["Mg", 0.3966, 0.6065, 0.7565], ["O", 0.8831, 0.3776, 0.4473], ["Mg", 0.5336, 0.7721, 0.5832], ["N", 0.7308, 0.4816, 0.9437], ["Mg", 0.8545, 0.9701, 0.6719], ["Mg", 0.7046, 0.8882, 0.9321], ["Mg", 0.8302, 0.7877, 0.5754], ["O", 0.481, 0.8216, 0.6404], ["Mg", 0.7569, 0.5302, 0.5781], ["O", 0.054, 0.0483, 0.5674], ["O", 0.162, 0.82, 0.5387], ["Mg", 0.2174, 0.2484, 0.9422], ["N", 0.3722, 0.8742, 0.4582], ["N", 0.1975, 0.6074, 0.8724], ["Mg", 0.7293, 0.8289, 0.7367], ["N", 0.655, 0.6282, 0.4478], ["O", 0.31, 0.6882, 0.7109], ["Mg", 0.9393, 0.9216, 0.8627], ["Mg", 0.5969, 0.9253, 0.6672], ["Mg", 0.5988, 0.6625, 0.8946], ["Mg", 0.206, 0.0342, 0.8918], ["Mg", 0.1916, 0.3742, 0.5152], ["Mg", 0.8838, 0.0847, 0.5805], ["Mg", 0.878, 0.6568, 0.7039], ["B", 0.6698, 0.9921, 0.5602], ["N", 0.0956, 0.1601, 0.7467], ["B", 0.8642, 0.0987, 0.8245], ["O", 0.5469, 0.7036, 0.7379], ["O", 0.3604, 0.5401, 0.8094], ["O", 0.5783, 0.5842, 0.6656], ["Mg", 0.9036, 0.5596, 0.7735], ["O", 0.8233, 0.9636, 0.9665], ["Mg", 0.6165, 0.5433, 0.7228], ["O", 0.5792, 0.0482, 0.821], ["B", 0.0937, 0.2709, 0.6344], ["Mg", 0.773, 0.351, 0.7678], ["N", 0.281, 0.4168, 0.9539], ["Mg", 0.2778, 0.8439, 0.7394], ["O", 0.6101, 0.4244, 0.5738], ["O", 0.1336, 0.1746, 0.654], ["Mg", 0.8653, 0.3371, 0.5107], ["Mg", 0.6204, 0.2191, 0.8199], ["O", 0.5874, 0.7619, 0.9466], ["Mg", 0.9602, 0.5514, 0.5282], ["O", 0.5929, 0.0189, 0.9137], ["Mg", 0.3631, 0.5924, 0.5141], ["Mg", 0.3419, 0.933, 0.6449], ["O", 0.914, 0.7307, 0.5258], ["B", 0.8147, 0.3794, 0.9408], ["O", 0.1814, 0.592, 0.6221], ["Mg", 0.4546, 0.0722, 0.5688], ["Mg", 0.4736, 0.4131, 0.8238], ["Mg", 0.8003, 0.6507, 0.4859], ["N", 0.8798, 0.376, 0.9801], ["O", 0.8558, 0.2563, 0.566], ["O", 0.5631, 0.9301, 0.5621], ["O", 0.6291, 0.8342, 0.7892], ["N", 0.3953, 0.3718, 0.6318], ["Mg", 0.9786, 0.9133, 0.9502], ["N", 0.392, 0.878, 0.9695], ["Mg", 0.1874, 0.6012, 0.6821], ["O", 0.1275, 0.8763, 0.7703], ["Mg", 0.0694, 0.8219, 0.6596], ["O", 0.5582, 0.9185, 0.7292], ["Mg", 0.9553, 0.1596, 0.9096], ["O", 0.3485, 0.081, 0.6139], ["Mg", 0.3667, 0.1551, 0.4965], ["Mg", 0.2481, 0.2586, 0.7626], ["N", 0.179, 0.4322, 0.7172], ["O", 0.6454, 0.1146, 0.5651], ["O", 0.9626, 0.7415, 0.9478], ["O", 0.7871, 0.5093, 0.732], ["O", 0.6149, 0.3748, 0.792], ["O", 0.9598, 0.795, 0.6139], ["Mg", 0.6621, 0.0342, 0.767], ["Mg", 0.961, 0.9015, 0.7458], ["O", 0.0534, 0.2087, 0.9577], ["O", 0.0071, 0.3444, 0.6481], ["O", 0.0154, 0.9237, 0.4783], ["O", 0.7444, 0.8247, 0.6767], ["O", 0.0156, 0.9493, 0.6913], ["Mg", 0.1507, 0.0603, 0.6993], ["Mg", 0.8247, 0.4101, 0.6785], ["Mg", 0.4584, 0.8817, 0.9112], ["O", 0.0285, 0.3909, 0.523], ["O", 0.2716, 0.0773, 0.9496], ["O", 0.4632, 0.4642, 0.7294], ["Mg", 0.4252, 0.3681, 0.9147], ["O", 0.1378, 0.6002, 0.9786], ["Mg", 0.3271, 0.8593, 0.5194], ["O", 0.8327, 0.5718, 0.6547], ["O", 0.1426, 0.2958, 0.5962], ["O", 0.543, 0.0874, 0.6651], ["O", 0.4788, 0.7669, 0.8683], ["O", 0.1233, 0.1073, 0.453], ["Mg", 0.8591, 0.889, 0.5025], ["Mg", 0.2498, 0.4441, 0.6045], ["O", 0.4021, 0.2619, 0.7983], ["Mg", 0.7197, 0.235, 0.6027], ["O", 0.3222, 0.2368, 0.8946], ["O", 0.1847, 0.1224, 0.8372], ["Mg", 0.195, 0.4935, 0.8207], ["B", 0.8002, 0.5202, 0.839], ["Mg", 0.9874, 0.6159, 0.6282], ["Mg", 0.1954, 0.1178, 0.5933], ["O", 0.0412, 0.9965, 0.9055], ["Mg", 0.4432, 0.3645, 0.5694], ["O", 0.9852, 0.5966, 0.469], ["Mg", 0.0444, 0.2918, 0.7067], ["O", 0.798, 0.0969, 0.6378], ["O", 0.5698, 0.2763, 0.8748], ["B", 0.1316, 0.2366, 0.8407], ["Mg", 0.3805, 0.6294, 0.8585], ["Mg", 0.7049, 0.6811, 0.6456], ["O", 0.0407, 0.2492, 0.8672], ["O", 0.5102, 0.081, 0.4717], ["Mg", 0.8729, 0.6994, 0.8946], ["Mg", 0.4745, 0.9007, 0.8275], ["N", 0.8631, 0.4471, 0.8169], ["O", 0.3685, 0.2304, 0.7131], ["Mg", 0.9824, 0.3631, 0.5819], ["Mg", 0.907, 0.1452, 0.7515], ["Mg", 0.0738, 0.8843, 0.583], ["N", 0.7748, 0.8419, 0.8777], ["N", 0.8128, 0.2955, 0.9091], ["N", 0.7414, 0.5961, 0.8619], ["O", 0.4619, 0.2265, 0.5369], ["Mg", 0.2454, 0.7223, 0.588], ["Mg", 0.3612, 0.1626, 0.8425], ["O", 0.8411, 0.0812, 0.866], ["O", 0.6904, 0.6919, 0.5876], ["Mg", 0.6066, 0.1686, 0.5102], ["O", 0.7877, 0.5034, 0.5184], ["Mg", 0.4325, 0.1156, 0.9182], ["O", 0.9456, 0.0145, 0.8091], ["O", 0.6063, 0.1724, 0.7389], ["N", 0.0177, 0.7488, 0.855], ["N", 0.7861, 0.9513, 0.5529], ["O", 0.5036, 0.2497, 0.9519], ["Mg", 0.5011, 0.3035, 0.7506], ["Mg", 0.661, 0.1919, 0.922], ["Mg", 0.6895, 0.1778, 0.6841], ["O", 0.3036, 0.4601, 0.5476], ["Mg", 0.3493, 0.3928, 0.6924], ["O", 0.6892, 0.3277, 0.6526], ["Mg", 0.6603, 0.424, 0.8892], ["O", 0.2954, 0.0358, 0.531], ["Mg", 0.4564, 0.0724, 0.7175], ["B", 0.1088, 0.6828, 0.8651], ["O", 0.931, 0.5247, 0.5838], ["Mg", 0.4615, 0.6996, 0.6817], ["O", 0.0372, 0.674, 0.6851], ["Mg", 0.4112, 0.1982, 0.6509], ["O", 0.4857, 0.4951, 0.4845], ["O", 0.1728, 0.3249, 0.8173], ["Mg", 0.1141, 0.0402, 0.7907], ["O", 0.8679, 0.2849, 0.7193], ["Mg", 0.1809, 0.5359, 0.9256], ["Mg", 0.1292, 0.0132, 0.514], ["O", 0.8107, 0.9968, 0.7343], ["Mg", 0.0724, 0.747, 0.4938], ["O", 0.2386, 0.6789, 0.4765], ["N", 0.8085, 0.1898, 0.8033], ["Mg", 0.8816, 0.3022, 0.8501], ["N", 0.0893, 0.5647, 0.7762], ["O", 0.2667, 0.2781, 0.4745], ["O", 0.3057, 0.9758, 0.702], ["O", 0.4149, 0.8295, 0.777], ["B", 0.5307, 0.8191, 0.7586], ["Mg", 0.6299, 0.4385, 0.5128], ["O", 0.7078, 0.2826, 0.4841], ["Mg", 0.7545, 0.7554, 0.8202], ["Mg", 0.5638, 0.4375, 0.6357], ["Mg", 0.0489, 0.7367, 0.792], ["B", 0.1332, 0.4995, 0.7464], ["N", 0.8757, 0.7416, 0.765], ["O", 0.7989, 0.8098, 0.4572], ["O", 0.3717, 0.9983, 0.8736]]}, "structure_after_r2scan": {"lattice_angstrom": [[11.361, 0.0, 0.0], [0.0, 11.361, 0.0], [0.0, 0.0, 33.216]], "sites_fractional": [["Ge", 0.0247, 0.0021, 0.4284], ["Ge", 0.2123, 0.2297, 0.4262], ["Ge", 0.9679, 0.5024, 0.4256], ["Ge", 0.2858, 0.7621, 0.4313], ["Ge", 0.4649, 0.9837, 0.4312], ["Ge", 0.7609, 0.2853, 0.4299], ["Ge", 0.5325, 0.5397, 0.4324], ["Ge", 0.7215, 0.7467, 0.4159], ["Ge", 0.1148, 0.3841, 0.3872], ["Ge", 0.3626, 0.1221, 0.3858], ["Ge", 0.1324, 0.8625, 0.3863], ["Ge", 0.3837, 0.6265, 0.3865], ["Ge", 0.6141, 0.3824, 0.3873], ["Ge", 0.8696, 0.1227, 0.3921], ["Ge", 0.6063, 0.8908, 0.3831], ["Ge", 0.8628, 0.6301, 0.3783], ["Ge", 0.9951, 0.2488, 0.3445], ["Ge", 0.2463, 0.9958, 0.3417], ["Ge", 0.0017, 0.7492, 0.3411], ["Ge", 0.2523, 0.5007, 0.3441], ["Ge", 0.4962, 0.2471, 0.3439], ["Ge", 0.7493, 0.0032, 0.3435], ["Ge", 0.4983, 0.7515, 0.3409], ["Ge", 0.7432, 0.4942, 0.3404], ["Ge", 0.125, 0.125, 0.2993], ["Ge", 0.375, 0.375, 0.2993], ["Ge", 0.125, 0.625, 0.2993], ["Ge", 0.375, 0.875, 0.2993], ["Ge", 0.625, 0.125, 0.2993], ["Ge", 0.875, 0.375, 0.2993], ["Ge", 0.625, 0.625, 0.2993], ["Ge", 0.875, 0.875, 0.2993], ["Ge", 0.0, 0.0, 0.2565], ["Ge", 0.25, 0.25, 0.2565], ["Ge", 0.0, 0.5, 0.2565], ["Ge", 0.25, 0.75, 0.2565], ["Ge", 0.5, 0.0, 0.2565], ["Ge", 0.75, 0.25, 0.2565], ["Ge", 0.5, 0.5, 0.2565], ["Ge", 0.75, 0.75, 0.2565], ["Ge", 0.125, 0.375, 0.2138], ["Ge", 0.375, 0.125, 0.2138], ["Ge", 0.125, 0.875, 0.2138], ["Ge", 0.375, 0.625, 0.2138], ["Ge", 0.625, 0.375, 0.2138], ["Ge", 0.875, 0.125, 0.2138], ["Ge", 0.625, 0.875, 0.2138], ["Ge", 0.875, 0.625, 0.2138], ["Ge", 0.0, 0.25, 0.171], ["Ge", 0.25, 0.0, 0.171], ["Ge", 0.0, 0.75, 0.171], ["Ge", 0.25, 0.5, 0.171], ["Ge", 0.5, 0.25, 0.171], ["Ge", 0.75, 0.0, 0.171], ["Ge", 0.5, 0.75, 0.171], ["Ge", 0.75, 0.5, 0.171], ["Ge", 0.125, 0.125, 0.1283], ["Ge", 0.375, 0.375, 0.1283], ["Ge", 0.125, 0.625, 0.1283], ["Ge", 0.375, 0.875, 0.1283], ["Ge", 0.625, 0.125, 0.1283], ["Ge", 0.875, 0.375, 0.1283], ["Ge", 0.625, 0.625, 0.1283], ["Ge", 0.875, 0.875, 0.1283], ["Ge", 0.0082, 0.994, 0.0841], ["Ge", 0.2531, 0.2461, 0.0849], ["Ge", 0.9989, 0.4995, 0.0862], ["Ge", 0.2535, 0.7492, 0.0811], ["Ge", 0.5017, 0.9979, 0.0865], ["Ge", 0.7508, 0.2519, 0.0871], ["Ge", 0.4993, 0.5024, 0.0843], ["Ge", 0.7516, 0.7506, 0.0844], ["Ge", 0.1248, 0.3734, 0.0449], ["Ge", 0.3813, 0.1191, 0.0419], ["Ge", 0.1292, 0.8745, 0.0336], ["Ge", 0.3864, 0.6279, 0.0364], ["Ge", 0.6304, 0.3799, 0.0437], ["Ge", 0.891, 0.1371, 0.0474], ["Ge", 0.6269, 0.8784, 0.0424], ["Ge", 0.8724, 0.6196, 0.0418], ["Ge", 0.984, 0.2757, 0.9997], ["Ge", 0.2886, 0.9835, 0.9931], ["Ge", 0.0205, 0.7044, 0.9964], ["Ge", 0.2486, 0.4922, 0.0014], ["Ge", 0.5357, 0.2268, 0.0036], ["Ge", 0.752, 0.0271, 0.0097], ["Ge", 0.4944, 0.7823, 0.9928], ["Ge", 0.7637, 0.4839, 0.9978], ["Mg", 0.6814, 0.9955, 0.8632], ["O", 0.1988, 0.8556, 0.6226], ["O", 0.6618, 0.1396, 0.9866], ["O", 0.3882, 0.7225, 0.5522], ["O", 0.4892, 0.5102, 0.8837], ["Mg", 0.391, 0.6068, 0.7562], ["O", 0.885, 0.3759, 0.4455], ["Mg", 0.5308, 0.7731, 0.5826], ["N", 0.7244, 0.4796, 0.9443], ["Mg", 0.8504, 0.9698, 0.6721], ["Mg", 0.6997, 0.8885, 0.9325], ["Mg", 0.8275, 0.7891, 0.5742], ["O", 0.4771, 0.8225, 0.6401], ["Mg", 0.7518, 0.5315, 0.5774], ["O", 0.0532, 0.0468, 0.5676], ["O", 0.1619, 0.825, 0.5364], ["Mg", 0.2142, 0.2505, 0.9432], ["N", 0.3742, 0.8738, 0.4561], ["N", 0.1932, 0.6084, 0.8724], ["Mg", 0.7236, 0.8291, 0.7372], ["N", 0.6581, 0.627, 0.4451], ["O", 0.3047, 0.6897, 0.7104], ["Mg", 0.9344, 0.9228, 0.8622], ["Mg", 0.5924, 0.9252, 0.6679], ["Mg", 0.5942, 0.6641, 0.8947], ["Mg", 0.2018, 0.0371, 0.8918], ["Mg", 0.1874, 0.3729, 0.5138], ["Mg", 0.8819, 0.0828, 0.5798], ["Mg", 0.8722, 0.6607, 0.703], ["B", 0.6648, 0.9915, 0.559], ["N", 0.0892, 0.1619, 0.7472], ["B", 0.8582, 0.0998, 0.8245], ["O", 0.5416, 0.7042, 0.7377], ["O", 0.356, 0.5408, 0.8091], ["O", 0.5731, 0.5851, 0.6647], ["Mg", 0.8992, 0.5615, 0.7727], ["O", 0.8198, 0.9657, 0.966], ["Mg", 0.6114, 0.5445, 0.7224], ["O", 0.5739, 0.0485, 0.8212], ["B", 0.0856, 0.2749, 0.6355], ["Mg", 0.7679, 0.3533, 0.768], ["N", 0.276, 0.4201, 0.9539], ["Mg", 0.2721, 0.8449, 0.7394], ["O", 0.6031, 0.4304, 0.5723], ["O", 0.123, 0.1763, 0.6546], ["Mg", 0.8618, 0.3381, 0.5102], ["Mg", 0.6151, 0.2208, 0.8193], ["O", 0.5811, 0.7627, 0.9467], ["Mg", 0.958, 0.5525, 0.5277], ["O", 0.5878, 0.0199, 0.9142], ["Mg", 0.3601, 0.5916, 0.5127], ["Mg", 0.3377, 0.934, 0.6449], ["O", 0.9141, 0.7325, 0.5245], ["B", 0.81, 0.3785, 0.9408], ["O", 0.1793, 0.5918, 0.6213], ["Mg", 0.4486, 0.0722, 0.5675], ["Mg", 0.4692, 0.4136, 0.8241], ["Mg", 0.7996, 0.651, 0.4846], ["N", 0.879, 0.3794, 0.9795], ["O", 0.8517, 0.2548, 0.5652], ["O", 0.558, 0.9289, 0.56], ["O", 0.6225, 0.8327, 0.7896], ["N", 0.3909, 0.3701, 0.6307], ["Mg", 0.9737, 0.9135, 0.9492], ["N", 0.3867, 0.879, 0.9695], ["Mg", 0.1823, 0.6007, 0.6819], ["O", 0.1225, 0.8781, 0.7704], ["Mg", 0.0662, 0.8217, 0.6592], ["O", 0.5533, 0.9188, 0.7295], ["Mg", 0.9507, 0.1603, 0.9091], ["O", 0.3426, 0.0817, 0.6133], ["Mg", 0.3677, 0.1552, 0.4943], ["Mg", 0.2421, 0.2602, 0.7625], ["N", 0.1749, 0.4329, 0.717], ["O", 0.6398, 0.1135, 0.5651], ["O", 0.9594, 0.7419, 0.9482], ["O", 0.7821, 0.5109, 0.7314], ["O", 0.6091, 0.3772, 0.7915], ["O", 0.9569, 0.795, 0.6129], ["Mg", 0.6561, 0.0349, 0.767], ["Mg", 0.955, 0.9035, 0.7463], ["O", 0.0493, 0.2101, 0.957], ["O", 0.9999, 0.3494, 0.649], ["O", 0.0156, 0.9301, 0.4771], ["O", 0.7404, 0.8228, 0.677], ["O", 0.0112, 0.9475, 0.6914], ["Mg", 0.1439, 0.0613, 0.7001], ["Mg", 0.8204, 0.4114, 0.6778], ["Mg", 0.4531, 0.8814, 0.9113], ["O", 0.0246, 0.3912, 0.5223], ["O", 0.266, 0.0781, 0.9502], ["O", 0.4578, 0.4653, 0.7285], ["Mg", 0.4206, 0.3691, 0.9148], ["O", 0.1331, 0.6024, 0.9797], ["Mg", 0.3312, 0.8588, 0.5179], ["O", 0.8271, 0.5728, 0.6539], ["O", 0.1357, 0.298, 0.5972], ["O", 0.5402, 0.0877, 0.6652], ["O", 0.4735, 0.767, 0.8684], ["O", 0.1238, 0.1124, 0.4492], ["Mg", 0.8589, 0.8913, 0.5012], ["Mg", 0.2458, 0.4434, 0.6036], ["O", 0.3978, 0.2624, 0.7985], ["Mg", 0.7179, 0.2283, 0.6035], ["O", 0.3177, 0.2362, 0.8953], ["O", 0.1815, 0.1242, 0.8371], ["Mg", 0.1899, 0.4957, 0.8204], ["B", 0.7967, 0.5221, 0.8389], ["Mg", 0.9817, 0.6153, 0.6277], ["Mg", 0.1854, 0.1212, 0.5971], ["O", 0.0376, 0.9972, 0.905], ["Mg", 0.4393, 0.3645, 0.5683], ["O", 0.9845, 0.5958, 0.468], ["Mg", 0.038, 0.2937, 0.7076], ["O", 0.7966, 0.0953, 0.6372], ["O", 0.565, 0.2798, 0.8744], ["B", 0.1279, 0.2383, 0.8404], ["Mg", 0.3751, 0.6297, 0.8586], ["Mg", 0.6999, 0.6814, 0.6448], ["O", 0.0355, 0.2499, 0.8664], ["O", 0.5133, 0.0824, 0.4694], ["Mg", 0.8694, 0.7006, 0.8944], ["Mg", 0.4707, 0.8991, 0.8273], ["N", 0.859, 0.449, 0.8164], ["O", 0.3645, 0.231, 0.7126], ["Mg", 0.9772, 0.3636, 0.5814], ["Mg", 0.9012, 0.1465, 0.752], ["Mg", 0.0724, 0.8816, 0.5821], ["N", 0.7699, 0.8426, 0.8779], ["N", 0.8082, 0.2958, 0.9089], ["N", 0.7368, 0.5963, 0.8624], ["O", 0.4612, 0.2283, 0.5349], ["Mg", 0.2471, 0.7215, 0.5881], ["Mg", 0.3584, 0.1625, 0.8428], ["O", 0.8359, 0.0812, 0.866], ["O", 0.6877, 0.6941, 0.5868], ["Mg", 0.6069, 0.1678, 0.5096], ["O", 0.7844, 0.5041, 0.5172], ["Mg", 0.4266, 0.1145, 0.9194], ["O", 0.9386, 0.0152, 0.8083], ["O", 0.6006, 0.1733, 0.7394], ["N", 0.0132, 0.7507, 0.855], ["N", 0.7815, 0.9522, 0.551], ["O", 0.4993, 0.2502, 0.9522], ["Mg", 0.4949, 0.305, 0.7504], ["Mg", 0.6553, 0.1936, 0.9216], ["Mg", 0.6862, 0.1797, 0.6852], ["O", 0.2988, 0.4596, 0.5462], ["Mg", 0.3443, 0.3926, 0.6916], ["O", 0.6851, 0.3274, 0.6517], ["Mg", 0.6556, 0.4275, 0.8892], ["O", 0.3006, 0.0329, 0.528], ["Mg", 0.4514, 0.0734, 0.7176], ["B", 0.1043, 0.6843, 0.8652], ["O", 0.926, 0.5247, 0.583], ["Mg", 0.4568, 0.7005, 0.6815], ["O", 0.032, 0.6732, 0.684], ["Mg", 0.4093, 0.1978, 0.6504], ["O", 0.4845, 0.4991, 0.4823], ["O", 0.1696, 0.3272, 0.8174], ["Mg", 0.1077, 0.0416, 0.7912], ["O", 0.8605, 0.2847, 0.7191], ["Mg", 0.1749, 0.5403, 0.9263], ["Mg", 0.1333, 0.0062, 0.5155], ["O", 0.8042, 0.9983, 0.7338], ["Mg", 0.0718, 0.7483, 0.4921], ["O", 0.2372, 0.6799, 0.4746], ["N", 0.8028, 0.1917, 0.8035], ["Mg", 0.8764, 0.3035, 0.8498], ["N", 0.0855, 0.5674, 0.7757], ["O", 0.2663, 0.2794, 0.4732], ["O", 0.3001, 0.9768, 0.7017], ["O", 0.4089, 0.8294, 0.7769], ["B", 0.5253, 0.8187, 0.7587], ["Mg", 0.6254, 0.4398, 0.5119], ["O", 0.7086, 0.2805, 0.4822], ["Mg", 0.75, 0.7563, 0.8204], ["Mg", 0.5588, 0.4378, 0.635], ["Mg", 0.0432, 0.7383, 0.792], ["B", 0.1288, 0.5003, 0.7464], ["N", 0.8703, 0.7435, 0.7649], ["O", 0.8011, 0.8101, 0.4558], ["O", 0.3673, 0.9986, 0.8742]]}, "definitions": "The barrier for holes is the channel's valence edge less the insulator's, and that for electrons is the insulator's conduction edge less the channel's. By our own rule, the glass's valence edge passes over one filled level for every 20 anions, which in oxides usually puts it 0.2 to 0.7 eV under the highest, and with nitrogen can put it further. Its conduction edge passes over up to as many empty levels that are spread over fewer than ten atoms.", "notes_on_the_results": {"why_null": "Most of this design's stacks have no gap, so charge can cross their interfaces and pin the line-up. The mean barriers are left null, as are those of each stack with no gap."}, "run_times": ["r²SCAN and HSE06 on the channel's crystal in our DFT code (8 atoms): 44 s on 16 vCPUs (Intel Xeon).", "melt, quench and vibrations of the glass with PET-MAD, 6 runs (135 atoms): 2,347 to 3,292 s each on 4 vCPUs (AMD EPYC, Intel Xeon).", "r²SCAN relaxation of the glass in our DFT code, 6 runs (135 atoms): 125 to 458 s each on 16 vCPUs (AMD EPYC, Intel Xeon).", "levels of the glass in our DFT code, once with HSE06 and twice with dielectric-dependent PBE0, 6 runs (135 atoms): 341 to 858 s each on 16 vCPUs (AMD EPYC, Intel Xeon).", "melt and quench of the insulator on the channel with PET-MAD, 10 runs (271 atoms): 1,318 to 2,472 s each on 16 vCPUs (AMD EPYC).", "r²SCAN relaxation of the stack in our DFT code, 10 runs (271 atoms): 247 to 940 s each on 16 vCPUs (AMD EPYC, Intel Xeon)."]}